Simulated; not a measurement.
{"formula": "CuGe2P3", "space_group": "Imm2", "property": "optical response and colour of a metal", "method": {"name": "r²SCAN", "program": "dft", "known_error": "In our tests on 21 metals, its reflectance near 633 nm missed the measured one by 4 percentage points in the median, but by 19 to 28 in copper, TiN and AuAl₂, and in an earlier test by 38 in VN."}, "notes": ["The spectrum is that of independent particles, without local fields or spin–orbit coupling. The free electrons' damping isn't calculated, but taken as 0.1 eV. The transitions between bands are smeared by 0.1 eV, and their lifetimes, which would smooth peaks and dips, are left out.", "A reflectance is a flat surface's at normal incidence, and the colour is that of its mirror reflection in daylight. They and ε are means over polarisations. The film is free-standing and has that mean ε, and the sunlight is AM1.5G. The sphere is far smaller than the wavelength, and a value for a range is a mean over photon energy."], "caution": "Some of these results are doubtful; see the notes after them.", "values": {"unscreened_plasma_energy_of_free_electrons_eV": null, "polarisation_of_plasmon_and_onset": "none, as they are those of the mean ε", "lowest_plasmon_eV": null, "interband_onset_eV": null, "reflectance_percent": {"450 nm": 45, "550 nm": 43, "633 nm": 43, "650 nm": 42}, "permittivity_at_633_nm": {"ε1": 20, "ε2": 8.9}, "interband_ε2": {"0.5 eV": 2.0, "0.75 eV": 2.4, "1 eV": 2.6, "1.25 eV": 2.9, "1.5 eV": 4.2, "2 eV": 9.5, "3 eV": 16, "5 eV": 16}, "colour_CIELAB": {"L*": 72, "a*": 1, "b*": -2, "C*": 2}, "sunlight_absorbed_by_an_opaque_piece_percent": 60, "daylight_through_a_10_nm_film_percent": 29, "width_of_hyperbolic_range_eV": 0.0, "absorption_of_a_small_sphere_in_water_um2_per_um3": {"400 to 700 nm": 6.2, "700 to 1350 nm": 1.2}, "mean_interband_ε2_from_800_to_2500_nm": 2.8}, "structure": {"cell": {"a": 3.784, "b": 11.306, "c": 5.366}, "sites": [["Cu", "2a", 0, 0, 0], ["Ge", "4d", 0, 0.3371, 0.0149], ["P", "2b", 0, 0.5, 0.2722], ["P", "4d", 0, 0.1613, 0.2476]], "relaxed_in": "r²SCAN", "starting_structure": "a calculated one from the Alexandria database"}, "ground_state": {"method": "r²SCAN", "program": "dft", "energy_above_hull_meV_per_atom": 5, "magnetic_order": "none"}, "notes_on_the_results": {"notes": ["In this method it is a semimetal, whose few free carriers depend on how the Fermi level is smeared. Their plasma energy comes out about 0.7 eV (1.0 along a, 0.4 along b and 0.6 along c), which is too rough to count as a value, and the plasmon gets none either.", "Up to 8 eV, the mean ε₂ of the transitions between bands has local peaks of 19 at 3.4 eV and 16 at 5.0 eV. It is already over 1 at 0.3 eV, the lowest energy that is looked at, so no onset is given.", "At 633 nm, depending on the polarisation, it reflects 38% along a, 44% along b and 46% along c, a contrast of 8 points.", "The absorption of a small sphere of it in water has no strong, clear peak between 0.5 and 5 eV, but rises to 31 μm² per μm³ by 5 eV. The sphere's plasmon needs ε₁ near −3.5 and a small ε₂.", "From 5.14 eV to 5.23 eV, ε₁ is negative for one polarisation and positive for another. But to count as hyperbolic it has to be larger in size than ε₂ in both, and no such range is 0.05 eV wide. Within that stretch it comes nearest at 5.17 eV, where ε is −0.70 + 17i along a, 0.60 + 15i along b and −0.32 + 14i along c.", "The remaining notes are on the crystal's structure and ground state.", "The crystal lies 5 meV per atom above another structure of this formula, one from Alexandria in space group Cc.", "The ground state's bands, in r²SCAN, touch or overlap only slightly, and that functional can close a real gap."]}, "run_times": {"this_property": ["r²SCAN single point with independent-particle optics (6 atoms, 540 k-points, 34 empty bands): 7.7 min on 4 vCPUs (AMD EPYC)."]}}